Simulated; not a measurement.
{"reaction": "[Co(H₂O)₆]³⁺ + C₂H₄NO₂⁻ ⇌ [Co(C₂H₄NO₂)(H₂O)₄]²⁺ + 2 H₂O", "what": "Binding of C₂H₄NO₂⁻, to give Co(III) with 1 × glycinate, at a net charge of +2", "ligand": {"name": "glycinate", "as_a_neutral_molecule": "C₂H₅NO₂", "SMILES_without_its_movable_protons,_and_with_its_donors_numbered": "[NH2:1]CC([O-:2])=[O:3]"}, "about": "An equilibrium in water at 25 °C and infinite dilution, of the sort that decides what wet etches, cleans and polishes dissolve and keep in solution. A complex here has one central atom, and is given in its lowest form found, with whatever number of bound waters that has. Ions and ligands are crossed to fill series, so many of these species would really precipitate, polymerise or react further, or form too slowly to be seen, and none of that is considered.", "series": ["Binding of C₂H₄NO₂⁻, to give M(III) with 1 × glycinate, at a net charge of +2", "Binding of L, with a charge of −1, to give Co(III) with 1 × L, at a net charge of +2", "Binding of C₂H₄NO₂⁻, to give Co(III) with n × glycinate, at a net charge of +3 − n"], "method": {"solvent": "There are two models of the water, both inside a continuum. The fuller one gives each solute 12 explicit outer waters, beyond any that are bound to its centre. The other has no outer waters. The continuum has no hydrogen bonds, and hydrates small or highly charged ions too weakly, so without outer waters a reaction that neutralises charge is often too favourable by many powers of ten.", "structures": "The learned potential OrbMol-v2, with a cheap continuum and corrections from DFT, searched the number of bound waters, the donors, the protons' places, the shape and the conformation. The lowest forms were then relaxed in B3LYP-D4 by PySCF, in C-PCM water with SMD's radii, with def2-SVP on H to F, def2-TZVP on heavier atoms (less the main groups' f functions), and diffuse functions on N, chalcogens and halogens. They were ranked by their free energy in ωB97M-V, the main method, less 8 kJ/mol for each bound water, which is our estimate of its gain from outer waters. The lowest was given outer waters, as were any close second and any likely form with one or two more bound waters, which may last only among outer ones. The lowest of those was then taken, by that method and the potential's vibrations, or by DFT's own where those were in doubt. It's used in every method. The model with no outer waters uses the form from which that cluster was begun, which needn't be its own lowest. Except under its clusters, a species is described below as it is with no outer waters.", "outer_waters": "The learned potential searched about 250 arrangements of the outer waters on that form, and B3LYP-D4 relaxed the whole of the likeliest cluster in which the solute keeps its protons and ligands. Its vibrations are from one-sided differences of DFT's forces, less the potential's estimate of their anharmonic error. A solute X has the chemical potential of X(H₂O)₁₂, less that of (H₂O)₁₂ at a twelfth of the liquid's concentration. One minimum so stands for the liquid's many arrangements. Bound waters may come off as it relaxes, which leaves more than 12 outer ones, and those further ones are subtracted at water's own chemical potential. The solute's conformation isn't searched again among the waters, so it may keep an inner hydrogen bond that they would really open. A free ligand, or an ion with only water's ligands, usually has the mean of two or three independent searches. Any CCSD(T) value with outer waters is ωB97M-V's, plus what CCSD(T) changes in the reaction without them, in which each proton is for this counted as H₃O⁺ less H₂O. There is none if a species has another form among the waters.", "free_energies": "All methods share the terms for nuclear motion: a rigid rotor with B3LYP-D4's unscaled harmonic vibrations, from differences of its forces, with Grimme's free-rotor entropy for modes under about 100 cm⁻¹. Small imaginary wavenumbers, which waters' nearly free turns often give, count as real. The terms include the spin's multiplicity and the symmetry number, which for a complex and its clusters is that of its donors on the nearest ideal polyhedron, halved if it's chiral and its ligand isn't. A linear complex has the whole molecule's, if that is larger. Other forms, conformers and orbital degeneracy aren't counted. Solutes are at 1 mol/L, and water is the pure liquid.", "stand_ins": "So it searched again, with a closed-shell element standing in for the centre, for the forms of [Co(C₂H₄NO₂)(H₂O)₄]²⁺. DFT relaxed both results with the real element, and the second was taken if it was clearly lower or a new form.", "energies": "Final energies are single points by PySCF, in the def2-TZVPD basis with density fitting, in SMD's continuum of water at 25 °C, with SMD18's radii for Br and I and at least 2 Å for each metal. Elements past Kr have def2's scalar-relativistic core potentials, and there is no other relativity, no spin–orbit coupling and no counterpoise correction. The second continuum is C-PCM, with 1.2 times the van der Waals radii (1.32 Å for H, and at least 2.4 Å for metals) and no surface tensions. The values in a vacuum are on the same structures. There most ions with two or more negative charges don't bind their last electrons, which only the basis holds in. CCSD(T) is a composite estimate of its basis limit in a vacuum, with ωB97M-V's solvation energy added: Hartree–Fock in quadruple zeta, MP2's correlation extrapolated from triple and quadruple zeta (both by PySCF), and Psi4's DLPNO-CCSD(T) less its local MP2 in triple zeta, with its normal cut-offs, but for a tight one on pairs and looser ones on triples. The bases are jun-cc-pV(n+d)Z for H, B to F and Al to Cl, cc-pwCVnZ for the d block, and aug-cc-pwCVnZ less its highest diffuse shell for the heavier p block, with core potentials from Cu on. The d block's outer cores and the heavier p block's d shells are correlated, and other cores are frozen. On 14 small reactions of ours, the local approximation was 0.014 eV (0.6% of their mean size) from canonical CCSD(T) on average, and at most 0.04 eV (3%), and bound every complex a little too weakly.", "water": "With outer waters, a water molecule's chemical potential is the step from (H₂O)₁₂ to (H₂O)₁₃, by the means of about 16 searches of each. Without them, it's that of one molecule in the continuum, at 55.34 mol/L.", "properties": "Charges, spins and Wiberg's bond orders are of ωB97M-V's orbitals in SMD, in intrinsic atomic orbitals that are built on the free atoms' Hartree–Fock orbitals. The frontier levels are that calculation's too, where the lowest empty one is often a diffuse state, and the dipole is about the centre of mass.", "tests": "Of 464 species that were searched again with twice the starts, 13 came out over 14 kJ/mol lower with outer waters, which is 2.5 powers of ten in a constant, and 13 as much higher. The largest fall was 25 kJ/mol. Of 925 searches of outer waters on ions that had several, 1 ended over 25 kJ/mol above their middle one, or the lower of two. Such a stray is left out, but wouldn't be noticed in a complex with a ligand, which nearly always has only one. In 189 reactions with no outer waters, ωB97M-V/def2-QZVPPD was 2.9 kJ/mol from the main method on average (4.2% of their free energies' mean size). In 189 reactions with no outer waters, ωB97M-V by Psi4 was 0.9 kJ/mol from the main method on average (1.3% of their free energies' mean size).", "runs": "The runs below include those on rival forms, whose warnings needn't apply to the forms that are used."}, "results": [{"model": "with 12 outer waters", "equation": "[Co(H₂O)₆]³⁺ + C₂H₄NO₂⁻ ⇌ [Co(C₂H₄NO₂)(H₂O)₄]²⁺ + 2 H₂O", "known_error": "Against 553 binding constants that were measured, or follow from measured constants, ωB97M-V's values with 12 outer waters were 2.5 powers of ten off on average (50% of their mean size), with a mean error of +1.8. The other methods' average misses were: PBE0-D3(BJ) 3.3, r²SCAN-D4 2.9, CCSD(T) 2.5 (on 131). Between like-charged cases that differ only in the ion or the ligand, the 2741 changes were off by 67% of their measured mean size, and 92% of the 1754 of a power of ten or more had the right sign. Within one oxidation state, the 2708 changes were off by 67% of their measured mean size, and 92% of the 1736 of a power of ten or more had the right sign. The check of ωB97M-V, whose marks were 2 powers of ten, 50% and 85%, was missed. For the 172 with a ligand that we class, like this one, as binding by two donors, the mean error was +2.3, with a standard deviation of 1.8. For the 51 with this case's charges, the mean error was +0.3, with a standard deviation of 2.1. For the 2 with this ion, the mean error was +4.0. For the 20 with this ligand, the mean error was +0.5, with a standard deviation of 1.9.", "scatter": "Independent searches of one solute's outer waters scatter by about 6 kJ/mol, which here is a standard deviation of about 1.3 in the value.", "log₁₀ K of binding": {"ωB97M-V": 18.6, "PBE0-D3(BJ)": 19.6, "r²SCAN-D4": 19.2, "CCSD(T)": 23.8}, "agreement": "The 4 methods agree in sign, and span 5.2, or 28% of ωB97M-V's value. They share the structures and the model of the water, whose errors aren't in that spread."}, {"model": "with no outer waters", "equation": "[Co(H₂O)₆]³⁺ + C₂H₄NO₂⁻ ⇌ [Co(C₂H₄NO₂)(H₂O)₄]²⁺ + 2 H₂O", "known_error": "Against 553 binding constants that were measured, or follow from measured constants, ωB97M-V's values with no outer waters were 9.3 powers of ten off on average (185% of their mean size), with a mean error of +9.3. The other methods' average misses were: PBE0-D3(BJ) 10.0, r²SCAN-D4 10.1, LC-ωPBE-D3(BJ) 10.4, CCSD(T) 9.1 (on 188). Between like-charged cases that differ only in the ion or the ligand, the 2741 changes were off by 121% of their measured mean size, and 93% of the 1754 of a power of ten or more had the right sign. Within one oxidation state, the 2708 changes were off by 120% of their measured mean size, and 93% of the 1736 of a power of ten or more had the right sign. The check of ωB97M-V, whose marks were 2 powers of ten, 50% and 85%, was missed. For the 172 with a ligand that we class, like this one, as binding by two donors, the mean error was +9.8, with a standard deviation of 4.6. For the 51 with this case's charges, the mean error was +10.5, with a standard deviation of 5.4. For the 2 with this ion, the mean error was +27.5. For the 20 with this ligand, the mean error was +7.0, with a standard deviation of 3.0.", "log₁₀ K of binding": {"ωB97M-V": 30.6, "PBE0-D3(BJ)": 32.1, "r²SCAN-D4": 32.1, "LC-ωPBE-D3(BJ)": 33.2, "CCSD(T)": 35.8}, "agreement": "The 5 methods agree in sign, and span 5.2, or 17% of ωB97M-V's value. They share the structures and the model of the water, whose errors aren't in that spread.", "in_another_continuum": {"ωB97M-V in C-PCM": 41.6}}], "free_energy's_parts_kJ_per_mol": {"ωB97M-V energy in a vacuum": -1434.6, "ωB97M-V SMD solvation": 1277.9, "B3LYP-D4 nuclear motion, with spin and symmetry": -18.0, "total with no outer waters": -174.7, "ωB97M-V change to the model with outer waters": 68.4, "total with 12 outer waters": -106.2}, "species": [{"species": "[Co(H₂O)₆]³⁺", "spin": "singlet", "spins_tried": ["singlet", "quintet"], "coordination_number": 6, "shape": "octahedral", "bonds_to_the_centre": [{"donor": "H₂O", "B3LYP-D4_lengths_Å": [1.91, 1.91, 1.911, 1.911, 1.911, 1.911], "ωB97M-V_bond_orders": [0.37, 0.37, 0.37, 0.37, 0.37, 0.36]}], "ωB97M-V_charges_e": {"Co": 1.54, "H₂O, on average": 0.24}, "most_positive_proton": {"on": "O", "ωB97M-V_charge_e": 0.46, "B3LYP-D4_bond_length_Å": 0.976}, "ωB97M-V_levels_eV": {"highest filled": -13.419, "lowest empty": -1.628}, "ωB97M-V_dipole_D": 0.04, "ωB97M-V_SMD_solvation_energy_kJ_per_mol": -2060.3, "CCSD_T1_diagnostic": 0.0243, "B3LYP-D4_zero_point_energy_kJ_per_mol": 414.8, "B3LYP-D4_symmetric_stretch_of_the_bonds_to_the_centre_cm⁻¹": 479, "symmetry_number": 24, "searched": {"relaxations by the learned potential": 660, "constitutions ranked by DFT": 13, "forms that DFT began to relax": 17}, "other_forms": [{"form": "[Co(H₂O)₆]³⁺", "spin": "quintet", "shape": "octahedral", "donors": {"H₂O": 6}, "free_energy_above_it_with_no_outer_waters_kJ_per_mol": {"ωB97M-V": 48.0, "PBE0-D3(BJ)": 7.3, "r²SCAN-D4": 40.2, "LC-ωPBE-D3(BJ)": 44.9}}], "its_clusters_with_outer_waters": [{"hydrogen_bonds_given_to_the_outer_waters": 12, "hydrogen_bonds_taken_from_them": 1, "ωB97M-V_charge_on_them_e": 1.0, "B3LYP-D4_bonds_to_the_centre_Å": {"H₂O": [1.903, 1.908, 1.917, 1.922, 1.932, 1.935]}, "ωB97M-V_chemical_potential_less_that_with_no_outer_waters_kJ_per_mol": -106.9}, {"hydrogen_bonds_given_to_the_outer_waters": 12, "hydrogen_bonds_taken_from_them": 2, "ωB97M-V_charge_on_them_e": 1.0, "B3LYP-D4_bonds_to_the_centre_Å": {"H₂O": [1.906, 1.911, 1.916, 1.928, 1.935, 1.939]}, "ωB97M-V_chemical_potential_less_that_with_no_outer_waters_kJ_per_mol": -105.2}, {"hydrogen_bonds_given_to_the_outer_waters": 12, "hydrogen_bonds_taken_from_them": 0, "ωB97M-V_charge_on_them_e": 1.06, "B3LYP-D4_bonds_to_the_centre_Å": {"H₂O": [1.906, 1.91, 1.916, 1.918, 1.925, 1.927]}, "ωB97M-V_chemical_potential_less_that_with_no_outer_waters_kJ_per_mol": -120.7}]}, {"species": "C₂H₄NO₂⁻", "spin": "singlet", "most_positive_proton": {"on": "N", "ωB97M-V_charge_e": 0.298, "B3LYP-D4_bond_length_Å": 1.021}, "ωB97M-V_most_negative_donor's_charge_e": -0.8, "ωB97M-V_levels_eV": {"highest filled": -9.152, "lowest empty": 1.204}, "ωB97M-V_dipole_D": 8.14, "ωB97M-V_SMD_solvation_energy_kJ_per_mol": -314.9, "CCSD_T1_diagnostic": 0.0159, "B3LYP-D4_zero_point_energy_kJ_per_mol": 174.2, "symmetry_number": 1, "searched": {"relaxations by the learned potential": 132, "constitutions ranked by DFT": 1, "forms that DFT began to relax": 1}, "its_clusters_with_outer_waters": [{"hydrogen_bonds_given_to_the_outer_waters": 0, "hydrogen_bonds_taken_from_them": 6, "ωB97M-V_charge_on_them_e": -0.44, "ωB97M-V_chemical_potential_less_that_with_no_outer_waters_kJ_per_mol": -21.5}, {"hydrogen_bonds_given_to_the_outer_waters": 0, "hydrogen_bonds_taken_from_them": 6, "ωB97M-V_charge_on_them_e": -0.46, "ωB97M-V_chemical_potential_less_that_with_no_outer_waters_kJ_per_mol": -17.7}, {"hydrogen_bonds_given_to_the_outer_waters": 0, "hydrogen_bonds_taken_from_them": 5, "ωB97M-V_charge_on_them_e": -0.42, "ωB97M-V_chemical_potential_less_that_with_no_outer_waters_kJ_per_mol": -10.9}]}, {"species": "[Co(C₂H₄NO₂)(H₂O)₄]²⁺", "spin": "singlet", "spins_tried": ["singlet", "quintet"], "coordination_number": 6, "shape": "octahedral", "opposite_each_other": ["H₂O and H₂O", "H₂O and amine N of C₂H₄NO₂", "H₂O and carboxyl O of C₂H₄NO₂"], "bonds_to_the_centre": [{"donor": "carboxyl O of C₂H₄NO₂", "B3LYP-D4_lengths_Å": [1.858], "ωB97M-V_bond_orders": [0.48]}, {"donor": "amine N of C₂H₄NO₂", "B3LYP-D4_lengths_Å": [1.916], "ωB97M-V_bond_orders": [0.51]}, {"donor": "H₂O", "B3LYP-D4_lengths_Å": [1.925, 1.927, 1.955, 1.965], "ωB97M-V_bond_orders": [0.34, 0.34, 0.28, 0.27]}], "ωB97M-V_charges_e": {"Co": 1.45, "C₂H₄NO₂": -0.27, "H₂O, on average": 0.21}, "most_positive_proton": {"on": "O", "ωB97M-V_charge_e": 0.455, "B3LYP-D4_bond_length_Å": 0.975}, "ωB97M-V_levels_eV": {"highest filled": -10.754, "lowest empty": -0.833}, "ωB97M-V_dipole_D": 16.89, "ωB97M-V_SMD_solvation_energy_kJ_per_mol": -1035.8, "CCSD_T1_diagnostic": 0.0294, "B3LYP-D4_zero_point_energy_kJ_per_mol": 464.1, "symmetry_number": 1, "searched": {"relaxations by the learned potential": 528, "constitutions ranked by DFT": 61, "forms that DFT began to relax": 26}, "other_forms": [{"form": "[Co(C₂H₄NO₂)(H₂O)₄]²⁺", "spin": "singlet", "shape": "octahedral", "donors": {"amine N of C₂H₄NO₂": 1, "carboxyl O of C₂H₄NO₂": 1, "H₂O": 4}, "free_energy_above_it_with_no_outer_waters_kJ_per_mol": {"ωB97M-V": -0.6, "PBE0-D3(BJ)": -0.6, "r²SCAN-D4": -0.8, "LC-ωPBE-D3(BJ)": -0.6}}, {"form": "[Co(C₂H₄NO₂)(H₂O)₅]²⁺", "spin": "quintet", "shape": "octahedral", "donors": {"carboxyl O of C₂H₄NO₂": 1, "H₂O": 5}, "free_energy_above_it_with_no_outer_waters_kJ_per_mol": {"ωB97M-V": 46.3, "PBE0-D3(BJ)": 18.5, "r²SCAN-D4": 80.8, "LC-ωPBE-D3(BJ)": 64.0}}], "B3LYP-D4_harmonic_wavenumbers_cm⁻¹": "70 84 89 127 140 155 178 211 213 231 237 245 252 285 346 390 431 452 470 495 514 550 604 611 615 624 650 738 774 798 811 820 845 929 963 1056 1169 1179 1309 1324 1362 1416 1573 1588 1591 1603 1616 1710 3095 3161 3461 3532 3692 3698 3705 3709 3766 3768 3774 3777", "B3LYP-D4_atoms_Å": "Co 0.000 0.000 0.000; N 0.837 -0.283 1.700; C 2.153 0.396 1.727; C 2.582 0.745 0.312; O 1.643 0.632 -0.593; O 3.711 1.132 0.042; H 0.942 -1.294 1.834; H 0.223 0.065 2.443; H 2.069 1.336 2.291; H 2.912 -0.234 2.210; O -1.729 -0.643 0.647; O -0.842 0.319 -1.747; O -0.493 1.770 0.580; O 0.515 -1.780 -0.524; H -2.382 -0.696 -0.075; H 1.243 -1.773 -1.173; H -1.445 1.957 0.485; H -0.758 1.242 -2.049; H -0.475 -0.227 -2.465; H -0.206 -2.303 -0.921; H -0.024 2.472 0.093; H -1.721 -1.525 1.062", "its_clusters_with_outer_waters": [{"hydrogen_bonds_given_to_the_outer_waters": 9, "hydrogen_bonds_taken_from_them": 2, "ωB97M-V_charge_on_them_e": 0.66, "B3LYP-D4_bonds_to_the_centre_Å": {"carboxyl O of C₂H₄NO₂": [1.878], "amine N of C₂H₄NO₂": [1.925], "H₂O": [1.906, 1.921, 1.945, 1.969]}, "ωB97M-V_chemical_potential_less_that_with_no_outer_waters_kJ_per_mol": -77.2}], "the_first_cluster's_B3LYP-D4_atoms_Å": "Co 0.000 0.000 0.000; N 0.625 -0.553 1.735; C 1.927 0.087 2.014; C 2.549 0.559 0.712; O 1.741 0.638 -0.293; O 3.744 0.867 0.630; H 0.720 -1.582 1.736; H -0.068 -0.299 2.443; H 1.781 0.973 2.648; H 2.607 -0.602 2.533; O -1.777 -0.689 0.389; O -0.529 0.606 -1.797; O -0.550 1.668 0.777; O 0.527 -1.689 -0.708; H -2.365 -0.639 -0.407; H 1.370 -1.672 -1.238; H -1.454 1.930 0.438; H -0.221 1.539 -1.969; H -0.070 0.082 -2.511; H -0.179 -2.144 -1.255; H 0.067 2.434 0.570; H -1.756 -1.659 0.638; O -2.989 2.292 -0.104; H -3.278 1.556 -0.668; H -2.997 3.067 -0.689; O 2.603 1.598 -3.701; H 3.306 1.221 -3.113; H 3.065 1.987 -4.458; O -1.457 -2.982 -1.894; H -2.107 -2.271 -2.074; H -1.708 -3.318 -1.008; O 4.345 0.353 -2.006; H 4.238 0.637 -1.065; H 5.298 0.322 -2.174; O 0.866 -0.512 -3.814; H 0.424 -0.661 -4.663; H 1.473 0.258 -3.951; O 2.855 -3.936 -0.298; H 2.813 -3.296 -1.040; H 2.790 -4.809 -0.715; O -3.014 -0.606 -2.014; H -2.352 0.054 -2.300; H -3.877 -0.296 -2.325; O -1.622 -3.295 0.908; H -2.213 -3.708 1.555; H -0.698 -3.462 1.227; O 0.989 -3.483 1.679; H 1.645 -3.677 0.963; H 1.260 -4.016 2.441; O 1.058 3.668 0.152; H 0.690 4.542 0.352; H 0.967 3.558 -0.826; O 2.709 -1.884 -2.248; H 2.146 -1.606 -3.002; H 3.355 -1.146 -2.138; O 0.608 2.952 -2.435; H 0.166 3.553 -3.053; H 1.374 2.561 -2.929"}], "run_times": ["a search by a learned potential (OrbMol-v2, with a cheap continuum), with single points by B3LYP-D4 in C-PCM water in PySCF, 5 runs (3 to 22 atoms): 18 to 264 s each on 8 vCPUs (AMD EPYC, Intel Xeon).", "relaxation of the likeliest forms by B3LYP-D4 in C-PCM water, in PySCF, 5 runs (19 to 25 atoms): 275 to 1,758 s each on 8 vCPUs (AMD EPYC, Intel Xeon).", "a search by a learned potential (OrbMol-v2, with a cheap continuum), with single points and forces by B3LYP-D4 in C-PCM water in PySCF, 4 runs (19 to 25 atoms): 164 to 2,689 s each on 8 vCPUs (AMD EPYC, Intel Xeon).", "relaxation of the likeliest forms by B3LYP-D4 in C-PCM water, in PySCF, 2 runs (3 to 9 atoms): 17 to 30 s each on 4 vCPUs (AMD EPYC).", "vibrations by B3LYP-D4 in C-PCM water, in PySCF, 2 runs (3 to 9 atoms): 5 to 64 s each on 4 vCPUs (AMD EPYC, Intel Xeon).", "def2-TZVPD single points in PySCF, in four functionals in SMD water, and in ωB97M-V also in C-PCM and a vacuum, 17 runs (3 to 25 atoms): 11 to 1,483 s each on 4 vCPUs (AMD EPYC, Intel Xeon).", "vibrations by B3LYP-D4 in C-PCM water, in PySCF, 5 runs (19 to 25 atoms): 277 to 1,142 s each on 16 vCPUs (AMD EPYC).", "a search of outer waters by a learned potential (OrbMol-v2, with a cheap continuum), 8 runs (45 to 58 atoms): 724 to 1,354 s each on 32 vCPUs (AMD EPYC).", "relaxation with outer waters by B3LYP-D4 in C-PCM water, in PySCF, 8 runs (45 to 58 atoms): 525 to 1,536 s each on 16 vCPUs (AMD EPYC, Intel Xeon).", "vibrations with outer waters by B3LYP-D4 in C-PCM water, in PySCF, 12 runs (45 to 58 atoms): 1,414 to 2,611 s each on 32 vCPUs (AMD EPYC, Intel Xeon).", "def2-TZVPD single points in PySCF, in three functionals in SMD water, 6 runs (45 to 55 atoms): 602 to 1,646 s each on 16 vCPUs (AMD EPYC).", "a search by a learned potential (OrbMol-v2, with a cheap continuum and a closed-shell stand-in for the centre), with single points and forces by B3LYP-D4 in C-PCM water in PySCF (25 atoms): 2,175 s on 8 vCPUs (AMD EPYC).", "relaxation of the likeliest forms by B3LYP-D4 in C-PCM water, in PySCF (25 atoms): 2,467 s on 16 vCPUs (Intel Xeon).", "def2-TZVPD single points in PySCF, in three functionals in SMD water, 2 runs (58 atoms): 896 to 1,001 s each on 32 vCPUs (AMD EPYC)."]}